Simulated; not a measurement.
{"formula": "C6H4AgN5", "space_group": "P-1", "property": "effective masses", "method": {"name": "r²SCAN+rVV10 without spin–orbit coupling or phonons, as the bare bands' conductivity masses, averaged over each edge's carriers at 300 K", "program": "The DFT code and BoltzTraP2 26.3.1"}, "notes": ["A carrier's mass is the harmonic mean over directions.", "The distance to the next band is the least at one k-point, among the states within 0.1 eV of the edge.", "Coordinates of k are in the reciprocal axes of the conventional cell.", "The remaining notes are on the crystal's structure and ground state.", "The gap in r²SCAN+rVV10 is typically 20 to 30% too narrow, by our tests."], "caution": "Some of these results are doubtful; see the notes after them.", "structure": {"cell": {"a": 6.23, "b": 7.463, "c": 7.937, "alpha": 77.89, "beta": 77.11, "gamma": 67.68}, "sites": [["Ag", "2i", 0.2204, 0.1534, 0.4001], ["C", "2i", 0.008, 0.2815, 0.9505], ["C", "2i", 0.1168, 0.5667, 0.1659], ["C", "2i", 0.12, 0.8022, 0.8978], ["C", "2i", 0.2237, 0.4579, 0.6633], ["C", "2i", 0.2516, 0.2236, 0.9207], ["C", "2i", 0.3616, 0.3111, 0.7734], ["N", "2i", 0.0123, 0.478, 0.3046], ["N", "2i", 0.0296, 0.9153, 0.7568], ["N", "2i", 0.2118, 0.9505, 0.6499], ["N", "2i", 0.3501, 0.7689, 0.8798], ["N", "2i", 0.4024, 0.8628, 0.724], ["H", "2i", 0.3074, 0.5098, 0.1412], ["H", "2i", 0.301, 0.5317, 0.547], ["H", "2i", 0.3521, 0.1131, 1.013], ["H", "2i", 0.4483, 0.7342, 0.2543]], "relaxed_in": "r²SCAN+rVV10", "starting_structure": "a measured one from the Crystallography Open Database"}, "values": {"electron_mass_mₑ": 6.0, "electron_masses_by_direction_mₑ": {"at 14° from the normal to the ab plane": 3.5, "at 7° from b": 6.4, "at 22° from the normal to the bc plane": 18}, "electron_mass_within_layers_mₑ": 6.6, "electron_density_of_states_mass_mₑ": 7.4, "effective_density_of_conduction_states_at_300_K_per_cm3": 5.1e+20, "conduction_bottom_at": "near k = (−0.27, 0.01, 0.41)", "distance_to_the_next_conduction_band_eV": 0.07, "hole_mass_mₑ": 4.9, "hole_masses_by_direction_mₑ": {"at 17° from [01−1]": 2.9, "along a": 4.7, "at 23° from [1−1−1]": 20}, "hole_mass_within_layers_mₑ": 3.7, "hole_density_of_states_mass_mₑ": 6.9, "effective_density_of_valence_states_at_300_K_per_cm3": 4.5e+20, "valence_top_at": "near k = (0.48, 0.28, 0.4)", "distance_to_the_next_valence_band_eV": 0.0}, "ground_state": {"method": "r²SCAN+rVV10", "program": "dft", "energy_above_hull_meV_per_atom": 303, "magnetic_order": "none"}, "notes_on_the_results": {"notes": ["The remaining notes are on the crystal's structure and ground state.", "Its volume ends 7% smaller than in the measured structure from which it began. The calculation leaves out thermal and zero-point expansion."], "on_the_method": {"known_error": "We have no test on bands as narrow as its electrons' and holes', whose masses depend strongly on the functional, and whose real carriers often hop as small polarons."}}, "run_times": {"this_property": ["r²SCAN+rVV10 single point with band energies, 5 runs (32 atoms, 36 k-points): from 10 s (bands at 2 k-points) to 26 s (bands at 278 k-points) on 16 vCPUs (AMD EPYC), summing to 1.8 min.", "BoltzTraP2, band interpolation and Boltzmann transport (32 atoms, 5 bands, 336 irreducible k-points): 3 s on 4 vCPUs (Intel Xeon).", "Together these used 28 vCPU-minutes."]}}